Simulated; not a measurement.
{"formula": "C8H8Cl3N3O4S2", "space_group": "P-1", "property": "orbital make-up of the electronic states", "method": {"name": "r²SCAN+rVV10, with Löwdin's projections of the states", "program": "our DFT code", "known_error": "In our tests on 61 crystals, our DFT code and VASP agreed within 0.05 eV on a centre and 1 point on a share nine times in ten, but another choice of orbitals often changes a share by 10 to 60% of itself, and typically moves a centre by 0.1 eV, or by 0.3 for an early metal's d and 0.7 for a metal's p."}, "notes": ["Our DFT code projects the states on free atoms' orbitals, made orthogonal by Löwdin's method, and our own script averages over energy, so counts and shares are approximate.", "A shell's centre is the mean energy of the middle 80% of its filled states, over all its element's atoms, and its marks are the means around their 10% and 90% points. Its count includes its share of the bonds, so a formally empty shell has one too.", "Energies are from the valence-band top, and states are counted down to −12 eV. A shell may have gaps between its marks, so its centre is a mean and needn't be a level. Weight in a distant band can pull a mark far out, and the centre too.", "The shares of the highest filled and the lowest empty state are means over any states that are degenerate with them. Those within 0.3 eV can differ, since a flatter band nearby can outweigh that state.", "The rest of the states lies in shells that aren't named, such as most elements' outer s, or in no orbital, as between the atoms.", "The remaining notes are on the crystal's structure and ground state.", "In a crystal of molecules, the gap in r²SCAN+rVV10 was typically 35 to 45% narrower than by G₀W₀ in our tests."], "caution": "Some of these results are doubtful; see the notes after them.", "structure": {"cell": {"a": 8.277, "b": 8.798, "c": 9.506, "alpha": 91.94, "beta": 105.48, "gamma": 96.95}, "sites": [["C", "2i", 0.0072, 0.1778, 0.1221], ["C", "2i", 0.1487, 0.7559, 0.8593], ["C", "2i", 0.1766, 0.9837, 0.2446], ["C", "2i", 0.183, 0.8436, 0.3118], ["C", "2i", 0.3279, 0.056, 0.2201], ["C", "2i", 0.3319, 0.7806, 0.3505], ["C", "2i", 0.4787, 0.9961, 0.2676], ["C", "2i", 0.4837, 0.8572, 0.3323], ["H", "2i", 0.016, 0.8514, 0.9951], ["H", "2i", 0.0696, 0.0098, 0.7617], ["H", "2i", 0.0687, 0.7834, 0.3292], ["H", "2i", 0.1864, 0.327, 0.2739], ["H", "2i", 0.2571, 0.8458, 0.8881], ["H", "2i", 0.3237, 0.3294, 0.8294], ["H", "2i", 0.3995, 0.4564, 0.7212], ["H", "2i", 0.4049, 0.9409, 0.7429], ["O", "2i", 0.1967, 0.0948, 0.6375], ["O", "2i", 0.2794, 0.1879, 0.9759], ["O", "2i", 0.3015, 0.272, 0.4736], ["O", "2i", 0.4701, 0.3338, 0.1973], ["N", "2i", 0.0286, 0.0429, 0.2049], ["N", "2i", 0.1574, 0.2919, 0.1652], ["N", "2i", 0.3221, 0.359, 0.7263], ["S", "2i", 0.3219, 0.2265, 0.1318], ["S", "2i", 0.3206, 0.2153, 0.6163], ["Cl", "2i", 0.1194, 0.689, 0.6748], ["Cl", "2i", 0.1967, 0.6091, 0.9808], ["Cl", "2i", 0.3253, 0.6008, 0.4165]], "relaxed_in": "r²SCAN+rVV10", "starting_structure": "a measured one from the Crystallography Open Database"}, "values": {"filled_shells": {"C 2p": {"electrons_per_atom": 2.7, "centre_eV": -5.68, "lower_mark_eV": -10.1, "upper_mark_eV": -1.4}, "H 1s": {"electrons_per_atom": 0.6, "centre_eV": -7.13, "lower_mark_eV": -10.8, "upper_mark_eV": -3.4}, "O 2p": {"electrons_per_atom": 4.8, "centre_eV": -3.84, "lower_mark_eV": -7.5, "upper_mark_eV": -2.2}, "N 2p": {"electrons_per_atom": 4.0, "centre_eV": -5.36, "lower_mark_eV": -10.1, "upper_mark_eV": -1.2}, "S 3p": {"electrons_per_atom": 1.5, "centre_eV": -7.73, "lower_mark_eV": -10.4, "upper_mark_eV": -4.8}, "Cl 3p": {"electrons_per_atom": 5.0, "centre_eV": -3.05, "lower_mark_eV": -6.5, "upper_mark_eV": -1.6}}, "shares_within_0.3_eV_of_the_valence_band_top_percent": {"C 2p": 50, "N 2p": 40, "O 2p": 5, "H 1s": 2, "Cl 3p": 1, "the rest": 2}, "shares_within_0.3_eV_of_the_conduction_band_bottom_percent": {"C 2p": 79, "O 2p": 4, "Cl 3p": 3, "S 3p": 3, "N 2p": 2, "H 1s": 1, "the rest": 8}, "shares_of_the_highest_filled_state_percent": {"C 2p": 51, "N 2p": 36, "O 2p": 7, "H 1s": 2, "Cl 3p": 2, "the rest": 1}, "shares_of_the_lowest_empty_state_percent": {"C 2p": 79, "O 2p": 4, "Cl 3p": 3, "S 3p": 3, "N 2p": 1, "H 1s": 1, "the rest": 8}}, "ground_state": {"method": "r²SCAN+rVV10", "program": "our DFT code", "energy_above_hull_meV_per_atom": 288, "magnetic_order": "none"}, "notes_on_the_results": {"notes": ["What a shell has below the lowest energy that is counted, as in the 2s bands of N, O and F, is left out, so its count can be short. That limit may run through a band here, so the marks and centres of C 2p, H 1s, N 2p and S 3p may depend on it."]}, "run_times": {"this_property": ["Our DFT code, r²SCAN+rVV10 single point with density of states (56 atoms, 36 k-points, 294-point k-mesh for the density of states): 1.9 min on 16 vCPUs (AMD EPYC)."]}}